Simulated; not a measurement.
{"formula": "Zn2Ga5Al4", "space_group": "P-1", "property": "relaxed structure and formation energy", "method": {"name": "r²SCAN", "program": "dft", "known_error": "On alloys and other crystals with few anions or none in our tests, it missed measured formation enthalpies by 0.05 eV per atom and volumes by 1.5% on average. Its competing phases and elements may have used any of our builds. Put on one zero, their energies agreed within 0.13 meV per atom in nine of ten, but about one magnetic run in fifty ended in another state."}, "notes": ["The hull is built from a list of measured and predicted phases of these elements, in the same method. Most of those were relaxed by a learned potential and then loosely by DFT, which in a few left the potential's cell as it was.", "The states at the Fermi level are averaged over about 0.1 eV.", "A label such as Ga1 counts that element's sites, in the structure's order.", "The crystal's structure is within 0.1 Å of space group C2/m.", "The formation energy is relative to hcp Zn, α-Ga and fcc Al.", "Our list of phases has no other structure of this formula, so none was compared."], "structure": {"cell": {"a": 2.83, "b": 7.086, "c": 9.413, "alpha": 74.12, "beta": 81.81, "gamma": 89.56}, "sites": [["Zn", "2i", 0.1869, 0.4617, 0.6284], ["Ga", "1a", 0, 0, 0], ["Ga", "2i", 0.0883, 0.7187, 0.8232], ["Ga", "2i", 0.3567, 0.8968, 0.283], ["Al", "2i", 0.2761, 0.183, 0.4477], ["Al", "2i", 0.4493, 0.6381, 0.0987]], "relaxed_in": "r²SCAN", "before_relaxation": {"source": "a calculated one from the Alexandria database", "space_group": "P-1", "cell": {"a": 2.798, "b": 7.093, "c": 9.857, "alpha": 77, "beta": 82.81, "gamma": 89.42}, "sites": [["Zn", "2i", 0.1941, 0.4676, 0.6268], ["Ga", "1a", 0, 0, 0], ["Ga", "2i", 0.0922, 0.7254, 0.8232], ["Ga", "2i", 0.3509, 0.8908, 0.2856], ["Al", "2i", 0.2748, 0.1814, 0.4458], ["Al", "2i", 0.4467, 0.6335, 0.1]]}}, "values": {"formation_energy_eV_per_atom": 0.095, "energy_above_hull_meV_per_atom": 95, "cohesive_energy_eV_per_atom": 2.77, "band_gap_eV": 0.0, "states_at_fermi_level_per_eV_per_atom": 0.35, "unenhanced_sommerfeld_coefficient_mJ_per_K2_per_mol_of_atoms": 0.83, "density_g_per_cm3": 5.43, "volume_Å3_per_atom": 16.33, "magnetic_order": "none", "dimensions_of_bonding": 3, "is_polar": false, "nearest_neighbours_Å": {"Zn–Zn": 2.69, "Ga–Al": 2.79, "Ga–Ga": 2.83}, "neighbours": {"Zn": "4 Zn (1 at 2.69, 1 at 2.71 and 2 at 2.83 Å), 5 Al at 2.79 to 2.93 Å and 3 Ga (1 at 2.81, 1 at 2.84 and 1 at 2.90 Å) [cuboctahedron]", "Ga1": "8 Ga at 2.83 to 2.92 Å and 4 Al (2 at 2.84 and 2 at 2.87 Å) [cuboctahedron]", "Ga2": "6 Al at 2.80 to 2.86 Å, 5 Ga at 2.83 to 3.00 Å and 1 Zn at 2.90 Å [cuboctahedron]", "Ga3": "4 Al at 2.79 to 2.86 Å, 2 Zn at 2.81 and 2.84 Å and 6 Ga at 2.83 to 3.00 Å [cuboctahedron]", "Al1": "5 Ga at 2.79 to 2.86 Å, 3 Zn (1 at 2.79, 1 at 2.82 and 1 at 2.93 Å) and 4 Al (2 at 2.83, 1 at 2.87 and 1 at 2.89 Å) [cuboctahedron]", "Al2": "7 Ga at 2.80 to 2.87 Å, 2 Zn at 2.81 and 2.84 Å and 3 Al (2 at 2.83 and 1 at 3.03 Å) [cuboctahedron]"}, "lowest_mixture_of_other_formulas": [{"formula": "Ga", "share_of_atoms": 0.455}, {"formula": "Al", "share_of_atoms": 0.364}, {"formula": "Zn", "share_of_atoms": 0.182}], "energy_above_that_mixture_meV_per_atom": 95}, "notes_on_the_results": {"notes": ["DFT reaches this structure both by itself and after a learned potential has taken the relaxation's first steps. No distortion of lower symmetry was looked for, except any that an order of spins or orbitals brings, so the crystal may be unstable against one.", "No moments survive from a start with parallel spins."]}, "run_times": {"relaxation_and_ground_state": ["The learned potential PET-MAD, first guess at the structure, which DFT may not use (11 atoms): 12 s on 4 vCPUs (AMD EPYC).", "r²SCAN single point, 2 runs (11 atoms, spin-polarised): 18 s (64 k-points) and 18 s (48 k-points) on 4 vCPUs (AMD EPYC).", "r²SCAN single point, 4 runs (11 atoms, 210 k-points, light settings): from 5 s to 11 s (spin-polarised) on 16 vCPUs (AMD EPYC), summing to 31 s.", "r²SCAN relaxation, 6 runs (11 atoms): from 9 s (96 k-points, 7 steps) to 67 s (540 k-points, 11 steps) on 16 vCPUs (AMD EPYC), summing to 4.3 min.", "r²SCAN single point with band energies (11 atoms, 280 k-points, bands at 679 k-points): 24 s on 16 vCPUs (AMD EPYC).", "Together these used 86 vCPU-minutes."]}}